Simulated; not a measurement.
{"fragment": "SiH2Br2", "formula": "SiH2Br2", "face": "C54-TiSi₂(111)", "about": "Part of a network of reactions for the thermal atomic layer deposition of TiSi2 on itself. The slab was cut from the crystal at rev-vdW-DF2's lattice (a = 4.805, b = 8.267, c = 8.541 Å), and is 6.9 Å thick, with its lowest 42% of atoms held and Si outermost. In rev-vdW-DF2 it had the lowest surface energy of 26 endings of 9 low-index faces that aren't polar, each in its smallest cell, at chemical potentials midway between those of the film's equilibria with its two neighbouring solids. In rev-vdW-DF2's tests of this slab with Cl, CO and an adatom, a finer k-mesh than the energies' moved an energy of adsorption by up to 0.01 eV (1.1%), a wider cell (where the site was the same) by 0.006 eV (0.5%), and more held layers by 0.04 eV (3.5%), where the percentages are of those energies' mean size. The film is taken to be this form of the crystal, though it may grow in another, or be amorphous.", "method": "Plane-wave PAW DFT. rev-vdW-DF2 made the structures and vibrations, from starts that learned potentials proposed, and r²SCAN+rVV10, optB88-vdW and RPBE are single points on those structures. optB88-vdW is close kin to rev-vdW-DF2, so their agreement shows little, and RPBE has no dispersion, so it binds large fragments too weakly. A star marks what is adsorbed. Each fragment is alone in its cell on a clean face, where a film that grows is crowded and rough. Energies are electronic, with no zero-point energy unless they say so. The slab is Ti24Si48, with its lowest 30 atoms held, in a cell of 1.36 nm² by 25 Å, with a dipole correction. Its k-mesh is 2×2 shifted for structures and 3×3 for energies, which are extrapolated from a Gaussian smearing of 0.2 eV. Each energy had a search for lower electronic states. rev-vdW-DF2's also tested for a magnet, and the other methods have spin only where it found one. Free molecules and solids were relaxed in rev-vdW-DF2 too, in cells and meshes of their own, and each method has one cutoff for them and the slab. Atoms count as bonded within 1.22 times the sum of their covalent radii plus 0.1 Å, and hollows of different stacking aren't told apart. Wavenumbers are with the slab held still, so by the reduced mass the stretch of a bond to one of its atoms is too low, by up to about half where that atom is much the lighter.", "search": "The learned potential PET-MAD relaxed 112 starts, which were made by bringing the free molecule down onto the face, so a form that lies behind a barrier isn't among them. It then tried 64 changes to the lowest. Another learned potential relaxed 144 more starts. DFT relaxed 5 of the proposed structures.", "known_errors": ["Against 9 binding energies of H, O and small molecules on Ru, Rh and Ir, derived from measurements, the mean absolute error was 0.33 eV (29% of the mean size) in rev-vdW-DF2, 0.49 (43%) in r²SCAN+rVV10, 0.33 (29%) in optB88-vdW and 0.29 (25%) in RPBE. In rev-vdW-DF2, all of them were too strong. RPBE's error is mostly that of NH₃ and two alkanes, which it binds too weakly or not at all. In rev-vdW-DF2, 7 differences between them of over 0.2 eV (0.61 on average) were 25% off, and 100% had the right sign. So rev-vdW-DF2 missed our pass mark (0.2 eV and 25%, with differences under 50% off and 85% right in sign). Trends between faces are barely tested. No measured case had a halogen, a precursor or a large ligand, or was on Mo or a compound.", "A random 75 early fragments were searched again, about three times as hard and from another seed. In rev-vdW-DF2 that found a state over 0.1 eV lower (3% of a mean formation energy) in 6 of them, by at most 0.8 eV. The larger ones among them had had about 50 to 65 starts on PET-MAD, where later ones have 112."], "adsorption_energy_eV": {"reaction": "SiH2Br2(g) → SiH2Br2*", "rev-vdW-DF2": -0.59, "r²SCAN+rVV10": -0.59, "optB88-vdW": -0.56, "RPBE": 0.31, "range": "0.90 eV, 176% of their mean size (0.03 eV without RPBE)", "signs": "differ, but only by RPBE's"}, "formation_energy_eV": {"reaction": "2 HBr(g) + SiH4(g) → SiH2Br2* + 2 H2(g)", "rev-vdW-DF2": -2.11, "r²SCAN+rVV10": -2.18, "optB88-vdW": -2.13, "RPBE": -1.07, "range": "1.11 eV, 59% of their mean size (0.07 eV without RPBE)", "signs": "agree"}, "desorption": {"about": "Whole, by detailed balance with an ideal gas, assuming that every collision sticks with no barrier, on 15 sites a nm². It may react sooner. The adsorbate's atoms vibrate harmonically on a rigid slab, with imaginary modes and those under 50 cm⁻¹ raised to that, which understates the entropy of what is loosely bound.", "°C": [200, 300, 400], "rev-vdW-DF2_zero_point_change_on_adsorbing_eV": -0.05, "free_energy_of_adsorption_at_10_Pa_eV": {"rev-vdW-DF2": [0.64, 0.89, 1.14], "r²SCAN+rVV10": [0.64, 0.9, 1.15], "optB88-vdW": [0.67, 0.93, 1.18]}, "log10_rate_constant_per_s": {"rev-vdW-DF2": [10.5, 11.6, 12.2], "r²SCAN+rVV10": [10.6, 11.6, 12.3], "optB88-vdW": [10.9, 11.9, 12.5], "range": [0.4, 0.3, 0.3]}, "unbound_at_this_structure_or_too_weakly_bound_for_a_rate_in": ["RPBE"]}, "in_rev-vdW-DF2": {"bonded": "Si to 2 Si and 1 Ti; H to 1 Si and 1 Ti", "bonds_to_the_slab_Å": {"Si2–Ti(s)": [2.65], "Si2–Si(s)": [2.75, 2.87], "H3–Si(s)": [1.75], "H3–Ti(s)": [1.82]}, "own_bonds_Å": {"Br1–Si2": 2.3, "Si2–H3": 1.9, "Si2–H4": 1.5, "Si2–Br5": 2.31}, "bader_charge_e": -0.73, "bader_charges_e": {"Br1": -0.64, "Si2": 1.67, "H3": -0.49, "H4": -0.62, "Br5": -0.64}, "work_function_eV": {"clean": 4.68, "with_it": 5.22}, "d_band_centre_of_the_bonded_atoms_when_clean_eV": 1.13, "largest_move_of_a_slab_atom_Å": 0.16, "wavenumbers_cm-1": "25 29 35 68 83 122 248 324 348 421 663 734 816 1378 2072", "poses_and_their_eV_above_it_on_the_structures_mesh": [["Si to 2 Si and 1 Ti; H to 1 Si and 1 Ti", 0.0], ["no bond to the slab", 0.17]], "structure_Å": "Br1 0.00 0.00 2.92; Si2 1.55 -1.07 1.60; H3 2.01 0.48 0.62; H4 1.40 -2.52 1.97; Br5 3.51 -0.57 2.72; Ti(s) 1.22 -0.20 -0.88; Si(s) 3.12 -1.77 -0.69; Si(s) -0.51 -1.86 -0.04; Si(s) 2.34 2.10 0.01"}, "doubts": ["Some of these results are doubtful; see the notes after them."], "notes_on_the_results": {"doubts": ["In DFT 2 of its 5 starts didn't stay whole, and the lowest of those became SiHBr* + Br* + H*, so this minimum may be a high and short-lived one, whose energy is no guide to how strongly the face binds it."]}, "run_times": ["a search for a fragment's poses with the learned potential PET-MAD (77 atoms): 567 s on 16 vCPUs (AMD EPYC).", "relaxations with a learned potential, and not DFT (77 atoms): 24 s on one shared H100.", "rev-vdW-DF2 relaxation of a slab, 6 runs (72 to 77 atoms): 25 to 256 s each on 16 vCPUs (AMD EPYC).", "rev-vdW-DF2 single point on a slab, with a search for lower electronic states, 3 runs (72 to 77 atoms): 14 to 282 s each on 16 vCPUs (AMD EPYC).", "r²SCAN+rVV10 single point on a slab, with a search for lower electronic states, 2 runs (72 to 77 atoms): 85 to 175 s each on 16 vCPUs (AMD EPYC).", "optB88-vdW single point on a slab, with a search for lower electronic states, 2 runs (72 to 77 atoms): 27 to 49 s each on 16 vCPUs (AMD EPYC).", "RPBE single point on a slab, with a search for lower electronic states, 2 runs (72 to 77 atoms): 19 to 42 s each on 16 vCPUs (AMD EPYC).", "rev-vdW-DF2 force constants of an adsorbate by finite differences in the DFT code (77 atoms): 418 s on 16 vCPUs (AMD EPYC)."]}